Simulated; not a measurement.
{"formula": "FrCuNiF6", "space_group": "Imma", "property": "orbital make-up of the electronic states", "method": {"name": "r²SCAN+U (U = 2.4 eV on Ni), with Löwdin's projections of the states", "program": "our DFT code", "known_error": "In our tests on eleven compounds of Cr to Ni, VASP's U, which acts on other orbitals than our DFT code's, gave the d states 1 to 9 points more of the valence edge, in one made the lowest empty state another band's, and moved the d states' centre up by up to 0.4 eV and the anion's p down by up to 0.6 in the five where those were compared, while another choice of orbitals often changes a share by 10 to 60% of itself."}, "notes": ["Our DFT code projects the states on free atoms' orbitals, made orthogonal by Löwdin's method, and our own script averages over energy, so counts and shares are approximate.", "A shell's centre is the mean energy of the middle 80% of its filled states, over all its element's atoms, and its marks are the means around their 10% and 90% points. Its count includes its share of the bonds, so a formally empty shell has one too.", "What a shell has below the lowest energy that is counted, as in the 2s bands of N, O and F, is left out, so its count can be short.", "Energies are from the Fermi level, and states are counted down to −12 eV. A shell may have gaps between its marks, so its centre is a mean and needn't be a level. Weight in a distant band can pull a mark far out, and the centre too.", "The U lowers the filled states of the shell that it acts on and raises the empty ones, so these figures depend on its size.", "Densities of states are of both spins, and are converged to about 5%, except beside narrow peaks and in dips. Those at the Fermi level are averaged over about 0.1 eV, so beside a steep edge they take in its tail.", "The empty d shell of Fr isn't projected on, though those of Ca, Sr and Ba are. So the other atoms' figures take in part of that weight, and can read up to about a fifth higher than they would beside one of those three.", "The rest of the states lies in shells that aren't named, such as most elements' outer s, or in no orbital, as between the atoms. Most metals' empty p shells aren't projected on, so their neighbours' counts and shares take in part of that weight.", "The values leave out spin–orbit coupling.", "The remaining notes are on the crystal's structure and ground state.", "Nearly all the compounds of Fr from which the hull is built are copies of like elements' compounds, so a missing competing phase is likelier than usual.", "r²SCAN+U can choose the wrong magnetic order, or give one to a crystal that really has none."], "caution": "The crystal's structure or ground state is in some doubt; see the notes after the results.", "structure": {"cell": {"a": 7.246, "b": 7.199, "c": 10.295}, "sites": [["Fr", "4e", 0, 0.25, 0.6232], ["Cu", "4a", 0, 0, 0], ["Ni", "4c", 0.25, 0.25, 0.25], ["F", "4e", 0, 0.25, 0.3214], ["F", "4e", 0, 0.25, 0.9343], ["F", "16j", 0.1862, 0.0538, 0.123]], "relaxed_in": "r²SCAN+U (U = 2.4 eV on Ni)", "starting_structure": "a guess, made by putting other elements into another crystal's structure, with its cell estimated from like compounds, by learned potentials and a fit to DFT's volumes"}, "values": {"filled_shells": {"Cu 3d": {"electrons_per_atom": 8.7, "centre_eV": -4.1, "lower_mark_eV": -6.4, "upper_mark_eV": -1.8}, "Ni 3d": {"electrons_per_atom": 8.1, "centre_eV": -2.02, "lower_mark_eV": -5.0, "upper_mark_eV": -0.6}, "F 2p": {"electrons_per_atom": 5.7, "centre_eV": -3.33, "lower_mark_eV": -5.7, "upper_mark_eV": -1.5}}, "states_at_the_fermi_level_per_eV_per_atom": 0.081, "mean_states_per_eV_per_atom_in_ranges_from_the_fermi_level": {"−1.5 to 0 eV": 0.58, "−0.3 to 0 eV": 0.11, "0 to 0.3 eV": 0.11, "0 to 1.5 eV": 0.15}, "shares_at_the_fermi_level_percent": {"Cu 3d": 49, "F 2p": 35, "Ni 3d": 12, "the rest": 4}, "states_at_the_fermi_level_per_eV_per_atom_of_its_element": {"Cu 3d": 0.36, "Ni 3d": 0.088, "F 2p": 0.042}}, "ground_state": {"method": "r²SCAN+U", "program": "our DFT code", "energy_above_hull_meV_per_atom": 0, "magnetic_order": "ferrimagnetic"}, "notes_on_the_results": {"notes": ["Within 1.5 eV of the Fermi level the density of states, per eV and atom and averaged over about 0.1 eV, is highest (1.24) at −0.75 eV. It stays above half of that from −0.97 to −0.58 eV. Within 1.5 eV of the Fermi level it is lowest (0.026) at the upper end of that range.", "The remaining notes are on the crystal's structure and ground state.", "The electrons with a U may settle in several states, and this is the lowest that a search found in this cell.", "The crystal comes out as a metal with its U, which suits insulators: a U favours moments, and an order of charges or orbitals that would open a gap can be missed."]}, "run_times": {"this_property": ["Our DFT code, r²SCAN+U single point with density of states (18 atoms, 7×7×7 k-mesh, 13×13×13 k-mesh for the density of states, spin-polarised): 3.1 min on 16 vCPUs (Intel Xeon)."]}}